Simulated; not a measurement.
{"formula": "TiV3Se8", "space_group": "R-3m", "property": "magnetocrystalline anisotropy and orbital moments", "method": {"name": "r²SCAN with spin–orbit coupling, in the projected form, by second variation, summed by tetrahedra, without the spins' canting", "program": "dft", "known_error": "On 20 ferromagnetic metals in our tests, given their measured structures and orders, it had the measured easy direction for 16 and the anisotropy constant within a factor of two for 10, but another order can reverse its sign. r²SCAN has no unique form for spins that can tilt. On 60 random magnets with small cells, in the DFT code but with smearing, older PAW data and coarser k-meshes, the spin–orbit part in its multicollinear form, which we trust less, differed from the projected form's by a median of 21%, and had the other sign for 6."}, "notes": ["The anisotropy is for 0 K, and includes the dipolar energy. We haven't tested the orbital moments against measurements.", "An element's sites are numbered as they come in the structure.", "The remaining notes are on the crystal's structure and ground state.", "Without a U, r²SCAN+rVV10 can turn an insulating sulfide or selenide with moments into a metal, as r²SCAN did GaV₄S₈ in our tests, though most such metals had no gap in HSE06 either.", "r²SCAN+rVV10 can give a metal moments that are too large, or that the real one lacks, and can choose the wrong order."], "caution": "Some of these results are doubtful; see the notes after them.", "values": {"anisotropy_constant_MJ_per_m3": -0.091, "anisotropy_energy_meV_per_magnetic_atom": -0.048, "easy_plane_at_right_angles_to": "c", "direction_is_clear_of_the_k_point_error": false, "spin_magnetisation_T": 0.16, "orbital_moments_μB": {"spins along c": {"Ti": 0.004, "V": -0.028, "Se1": 0.005, "Se2": 0.002}, "spins along a": {"Ti": 0.0, "V": -0.019, "Se1": 0.008, "Se2": 0.006}}}, "structure": {"cell": {"a": 6.841, "c": 18.95}, "sites": [["Ti", "3a", 0, 0, 0], ["V", "9e", 0.5, 0, 0], ["Se", "6c", 0, 0, 0.2529], ["Se", "18h", 0.1653, 0.8347, 0.5846]], "relaxed_in": "r²SCAN+rVV10", "starting_structure": "a calculated one from the Alexandria database"}, "ground_state": {"method": "r²SCAN+rVV10", "program": "dft", "energy_above_hull_meV_per_atom": 16, "magnetic_order": "ferromagnetic", "kind_of_order_is_decided_in_this_method": false}, "notes_on_the_results": {"notes": ["Spin–orbit coupling is added to the collinear state by second variation. In r²SCAN the spin moments within atomic spheres are Ti 0.16, V 1.26, Se1 −0.13, Se2 −0.10 μB.", "The spins come out lying in the plane at right angles to c. Along c they cost 0.048 meV per magnetic atom more, so K = −0.091 MJ/m³, to within about 0.054 from the k-points and how they are summed. K is too near its error, so which direction is easier isn't settled.", "In meV per magnetic atom, the energy along a less that along c is made of −0.079 from spin–orbit coupling in second variation with smearing, +0.040 from removing the smearing and −0.009 from the dipolar fields between the atoms (without a sample's shape). Half the change in each element's spin–orbit energy is Ti −0.011, V +0.062, Se −0.137. That splits what two elements cause together equally between them, and would add up to the first part if second order were exact. The shares leave out what removing the smearing adds, so they are at best a rough guide to which element causes the anisotropy.", "Orbital moments are means over a site's atoms, projected on orthogonalised (Löwdin) atomic orbitals, in second variation, and positive where parallel to the atom's spin.", "The anisotropy field 2|K|/M would be 1.45 T, but no field, magnetic hardness or energy product is given as a value, since K's sign isn't settled.", "The dipolar part is summed over the spin density of the run without spin–orbit coupling. It leaves out each atom's field on itself, taking an atom to be all the points that lie nearest to it. With touching spheres as the atoms, it would be −0.0091 meV per magnetic atom, in place of −0.0093.", "In its projected form, r²SCAN sees the spin density only along the direction that is being tested, so a tilt of the spins away from that direction has no exchange field. Symmetry lets the spins cant when they lie along some of these directions. The projected form leaves out the energy of that canting, which can exceed the whole anisotropy, and reverse its sign.", "The finest k-mesh has 1,568 points. The directions' energies are summed on it by tetrahedra, which have no smearing but converge more slowly with the k-mesh. The density, the spin and orbital moments and the elements' shares have a Gaussian smearing of 0.1 eV. The PAW data and the cutoff, of 495 eV, are the defaults of the DFT code.", "The remaining notes are on the crystal's structure and ground state.", "The magnetic order is undecided, since the lowest states are too close to rank with confidence."]}, "run_times": {"this_property": ["r²SCAN single point (12 atoms, 196 k-points, spin-polarised): 63 s on 4 vCPUs (Intel Xeon).", "NumPy and SciPy, dipolar sum over the spin density: 14 s on 4 vCPUs (Intel Xeon).", "r²SCAN single point with force-theorem magnetic anisotropy, continued from the converged state (12 atoms, 196 k-points, 1,568-point k-mesh for the non-self-consistent bands, spin-polarised): 7.6 min on 4 vCPUs (Intel Xeon).", "Together these used 35 vCPU-minutes."]}}